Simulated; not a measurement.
{"formula": "Sr2TiMoO6", "space_group": "C2/m", "property": "orbital make-up of the electronic states", "method": {"name": "r²SCAN+U (U = 1.4 eV on Ti and 2.7 eV on Mo), with Löwdin's projections of the states", "program": "our DFT code", "known_error": "In our tests on eleven compounds of Cr to Ni, VASP's U, which acts on other orbitals than our DFT code's, gave the d states 1 to 9 points more of the valence edge, in one made the lowest empty state another band's, and moved the d states' centre up by up to 0.4 eV and the anion's p down by up to 0.6 in the five where those were compared, while another choice of orbitals often changes a share by 10 to 60% of itself."}, "notes": ["Our DFT code projects the states on free atoms' orbitals, made orthogonal by Löwdin's method, and our own script averages over energy, so counts and shares are approximate.", "A shell's centre is the mean energy of the middle 80% of its filled states, over all its element's atoms, and its marks are the means around their 10% and 90% points. Its count includes its share of the bonds, so a formally empty shell has one too.", "What a shell has below the lowest energy that is counted, as in the 2s bands of N, O and F, is left out, so its count can be short.", "Energies are from the valence-band top, and states are counted down to −12 eV. A shell may have gaps between its marks, so its centre is a mean and needn't be a level. Weight in a distant band can pull a mark far out, and the centre too.", "The U lowers the filled states of the shell that it acts on and raises the empty ones, so these figures depend on its size.", "The shares of the highest filled and the lowest empty state are means over any states that are degenerate with them. Those within 0.3 eV can differ, since a flatter band nearby can outweigh that state.", "The rest of the states lies in shells that aren't named, such as most elements' outer s, or in no orbital, as between the atoms. Most metals' empty p shells aren't projected on, so their neighbours' counts and shares take in part of that weight.", "The empty d shell of Sr is projected on for the shares, and not for the counts.", "The d shell of Sr is wide enough to take in part of the neighbours' states, so its weight in the filled states can be too high.", "The remaining notes are on the crystal's structure and ground state.", "The gap in r²SCAN+U may be too narrow, but a U on Mo or W can also open a gap in a crystal that is really a metal.", "r²SCAN+U can choose the wrong magnetic order, or give one to a crystal that really has none.", "With a U, an order of the d orbitals can distort a crystal far more than it really does."], "caution": "The crystal's structure or ground state is in some doubt; see the notes after the results.", "structure": {"cell": {"a": 9.714, "b": 5.561, "c": 5.593, "beta": 124.76}, "sites": [["Sr", "4i", 0.2507, 0, 0.7517], ["Ti", "2a", 0, 0, 0], ["Mo", "2d", 0, 0.5, 0.5], ["O", "4i", 0.2417, 0, 0.2867], ["O", "8j", 0.0241, 0.2483, 0.776]], "relaxed_in": "r²SCAN+U (U = 1.4 eV on Ti and 2.7 eV on Mo)", "starting_structure": "a calculated one from the Open Quantum Materials Database"}, "values": {"filled_shells": {"Ti 3d": {"electrons_per_atom": 2.0, "centre_eV": -4.58, "lower_mark_eV": -6.0, "upper_mark_eV": -2.1}, "Mo 4d": {"electrons_per_atom": 3.8, "centre_eV": -4.08, "lower_mark_eV": -6.1, "upper_mark_eV": -0.1}, "O 2p": {"electrons_per_atom": 5.1, "centre_eV": -3.71, "lower_mark_eV": -5.8, "upper_mark_eV": -2.0}}, "shares_within_0.3_eV_of_the_valence_band_top_percent": {"Mo 4d": 49, "O 2p": 41, "Ti 3d": 5, "Sr 4d": 3, "the rest": 2}, "shares_within_0.3_eV_of_the_conduction_band_bottom_percent": {"Mo 4d": 54, "Ti 3d": 31, "O 2p": 11, "Sr 4d": 2, "the rest": 1}, "shares_of_the_highest_filled_state_percent": {"Mo 4d": 50, "O 2p": 42, "Sr 4d": 4, "Ti 3d": 1, "the rest": 2}, "shares_of_the_lowest_empty_state_percent": {"Mo 4d": 55, "Ti 3d": 35, "O 2p": 6, "Sr 4d": 2, "the rest": 1}}, "ground_state": {"method": "r²SCAN+U", "program": "our DFT code", "energy_above_hull_meV_per_atom": 7, "magnetic_order": "antiferromagnetic"}, "notes_on_the_results": {"notes": ["The remaining notes are on the crystal's structure and ground state.", "The crystal's relaxation began in space group Fm-3m with 10 atoms in the primitive cell, and didn't keep that symmetry.", "The electrons with a U may settle in several states, and this is the lowest that a search found in this cell."]}, "run_times": {"this_property": ["Our DFT code, r²SCAN+U single point with density of states, 2 runs (20 atoms, 144 k-points, 700-point k-mesh for the density of states, spin-polarised): 1.8 min each on 16 vCPUs (AMD EPYC).", "Of these, the runs added for the analysis of the shells (methods run: r²SCAN+U) used 28 vCPU-minutes.", "Of these, the runs added for the analysis of the band edges (methods run: r²SCAN+U) used 29 vCPU-minutes.", "A calculation may also rest on runs that weren't added for it."]}}